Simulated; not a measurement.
{"formula": "C6H10N4O8S2Zn", "space_group": "P-1", "property": "Bader charges", "method": {"name": "r²SCAN+rVV10, with Bader's analysis of the density", "program": "our DFT code", "known_error": "In our tests on over 100 crystals, our DFT code's and VASP's mean charges of an element differed by 0.01 e in the median, and by about 0.3 e at most, in perchlorates, where our DFT code's match a calculation with all the electrons."}, "notes": ["Sites are numbered by element in the order of the structure's list, and are given only where an element's atoms differ by 0.05 e or more.", "A Bader charge is not an oxidation state: in a salt it's usually smaller, and in an alloy it also counts how the atoms share the space.", "Our own script averages the atoms' charges, and gives any maximum of the density on a bond between two like atoms of a non-metal or metalloid to those atoms.", "The remaining notes are on the crystal's structure and ground state.", "The gap in r²SCAN+rVV10 is typically 20 to 30% too narrow, by our tests."], "structure": {"cell": {"a": 7.04, "b": 7.286, "c": 7.344, "alpha": 61.26, "beta": 67.01, "gamma": 71.6}, "sites": [["Zn", "1a", 0, 0, 0], ["C", "2i", 0.1872, 0.8226, 0.6466], ["C", "2i", 0.2852, 0.8785, 0.4246], ["C", "2i", 0.3196, 0.085, 0.341], ["O", "2i", 0.0502, 0.3111, 0.8734], ["O", "2i", 0.194, 0.5762, 0.4044], ["O", "2i", 0.2922, 0.8866, 0.0702], ["O", "2i", 0.444, 0.3674, 0.7607], ["N", "2i", 0.1631, 0.9837, 0.6958], ["N", "2i", 0.2461, 0.1402, 0.5082], ["H", "2i", -0.0037, 0.3979, 0.7488], ["H", "2i", 0.1323, 0.6773, 0.7713], ["H", "2i", 0.198, 0.3256, 0.827], ["H", "2i", 0.2405, 0.2861, 0.4995], ["H", "2i", 0.3901, 0.1909, 0.1781], ["S", "2i", 0.338, 0.7318, 0.2756]], "relaxed_in": "r²SCAN+rVV10", "starting_structure": "a measured one from the Crystallography Open Database"}, "values": {"mean_charges_e": {"Zn": 1.42, "C": 0.28, "O": -1.37, "N": -0.83, "H": 0.43, "S": 3.45}, "charges_of_unlike_sites_e": {"C1": 0.54, "C2": -0.18, "C3": 0.48, "O1": -1.24, "O2": -1.42, "O3": -1.41, "O4": -1.41, "N1": -0.78, "N2": -0.87, "H1": 0.63, "H2": 0.15, "H3": 0.65, "H4": 0.53, "H5": 0.18}, "mean_basin_volumes_Å3": {"Zn": 8.9, "C": 9.9, "O": 16.3, "N": 12.0, "H": 3.3, "S": 5.0}}, "ground_state": {"method": "r²SCAN+rVV10", "program": "our DFT code", "energy_above_hull_meV_per_atom": 205, "magnetic_order": "none"}, "notes_on_the_results": {"notes": ["The basins leave out 3% of the cell, where the density is under 0.001 electrons per bohr³."]}, "run_times": {"this_property": ["Our DFT code, r²SCAN+rVV10 single point with Bader charges (31 atoms, 150 k-points): 23 s on 16 vCPUs (AMD EPYC)."]}}